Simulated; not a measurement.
{"formula": "CsSc(SO4)2", "space_group": "P-3m1", "property": "orbital make-up of the electronic states", "method": {"name": "r²SCAN, with Löwdin's projections of the states", "program": "our DFT code", "known_error": "In our tests on 61 crystals, our DFT code and VASP agreed within 0.05 eV on a centre and 1 point on a share nine times in ten, but another choice of orbitals often changes a share by 10 to 60% of itself, and typically moves a centre by 0.1 eV, or by 0.3 for an early metal's d and 0.7 for a metal's p."}, "notes": ["Our DFT code projects the states on free atoms' orbitals, made orthogonal by Löwdin's method, and our own script averages over energy, so counts and shares are approximate.", "A shell's centre is the mean energy of the middle 80% of its filled states, over all its element's atoms, and its marks are the means around their 10% and 90% points. Its count includes its share of the bonds, so a formally empty shell has one too.", "What a shell has below the lowest energy that is counted, as in the 2s bands of N, O and F, is left out, so its count can be short.", "Energies are from the valence-band top, and states are counted down to −12 eV, or −17 for Cs 5p. A shell may have gaps between its marks, so its centre is a mean and needn't be a level. Weight in a distant band can pull a mark far out, and the centre too.", "The shares of the highest filled and the lowest empty state are means over any states that are degenerate with them. Those within 0.3 eV can differ, since a flatter band nearby can outweigh that state.", "The rest of the states lies in shells that aren't named, such as most elements' outer s, or in no orbital, as between the atoms. Most metals' empty p shells aren't projected on, so their neighbours' counts and shares take in part of that weight.", "The empty d shell of Cs isn't projected on, so the other atoms' shares take in part of that weight.", "The d shell of Sc is wide enough to take in part of the neighbours' states, so its weight in the filled states can be too high.", "These states are calculated without spin–orbit coupling, which would split Cs 5p.", "The remaining notes are on the crystal's structure and ground state.", "The gap in r²SCAN is typically 20 to 30% too narrow, by our tests."], "values": {"filled_shells": {"Cs 5p": {"electrons_per_atom": 6.0, "centre_eV": -5.31, "lower_mark_eV": -5.7, "upper_mark_eV": -4.4}, "Sc 3d": {"electrons_per_atom": 1.2, "centre_eV": -4.07, "lower_mark_eV": -8.3, "upper_mark_eV": -0.8}, "S 3p": {"electrons_per_atom": 1.2, "centre_eV": -6.04, "lower_mark_eV": -6.9, "upper_mark_eV": -3.3}, "O 2p": {"electrons_per_atom": 4.9, "centre_eV": -2.73, "lower_mark_eV": -6.9, "upper_mark_eV": -0.2}}, "shares_within_0.3_eV_of_the_valence_band_top_percent": {"O 2p": 98, "the rest": 1}, "shares_within_0.3_eV_of_the_conduction_band_bottom_percent": {"Sc 3d": 86, "S 3p": 5, "O 2p": 5, "the rest": 5}, "shares_of_the_highest_filled_state_percent": {"O 2p": 99, "the rest": 1}, "shares_of_the_lowest_empty_state_percent": {"Sc 3d": 85, "S 3p": 7, "O 2p": 3, "the rest": 6}}, "structure": {"cell": {"a": 5.288, "c": 8.489}, "sites": [["Cs", "1a", 0, 0, 0], ["Sc", "1b", 0, 0, 0.5], ["S", "2d", "1/3", "2/3", 0.2934], ["O", "2d", "1/3", "2/3", 0.1228], ["O", "6i", 0.1816, 0.8184, 0.3542]], "relaxed_in": "r²SCAN", "starting_structure": "a calculated one from the Materials Project"}, "ground_state": {"method": "r²SCAN", "program": "our DFT code", "energy_above_hull_meV_per_atom": 8, "magnetic_order": "none"}, "notes_on_the_results": {"notes": ["The highest energy at which Cs 5p holds most of the states is −5.04 eV, and the next band begins 1.55 eV above that.", "The remaining notes are on the crystal's structure and ground state.", "The crystal's relaxation began in space group P321 with 12 atoms in the primitive cell, and ended within 0.03 Å of the higher symmetry of space group P-3m1.", "The crystal lies 8 meV per atom above another structure of this formula, one from OQMD in space group P-3."]}, "run_times": {"this_property": ["Our DFT code, r²SCAN single point with density of states (12 atoms, 108 k-points, 1,008-point k-mesh for the density of states): 28 s on 16 vCPUs (Intel Xeon)."]}}